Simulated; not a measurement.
{"formula": "Li2ZrO3", "space_group": "C2/c", "property": "relaxed structure and ground state", "method": {"name": "SCAN", "program": "VASP 6.6.1", "in_general": "The crystal is relaxed with density functional theory in VASP, a plane-wave PAW code, using SCAN, a meta-GGA functional, with spin. DFT starts from a learned potential's guess (PET-MAD or PET-OMat) where that lies near the starting structure, and from the starting structure too where the guess goes far. A few collinear magnetic orders are tried wherever a moment survives, and the relaxation keeps the starting symmetry unless such an order lowers it. All this is at 0 K, for perfectly ordered crystals, without zero-point energy, spin–orbit coupling, a Hubbard U or long-range dispersion forces. VASP gives the energies, forces and stresses, and our own optimiser moves the atoms and the cell, with the stress corrected for the finite cutoff."}, "structure": {"cell": {"a": 5.363, "b": 9.024, "c": 5.393, "beta": 112.01}, "sites": [["Li", "4e", 0, 0.2414, 0.25], ["Li", "4e", 0, 0.9251, 0.25], ["Zr", "4e", 0, 0.5914, 0.25], ["O", "4c", 0.25, 0.25, 0], ["O", "8f", 0.2311, 0.4241, 0.5126]], "relaxed_in": "SCAN", "starting_structure": "a calculated one from the Materials Project", "before_relaxation": {"space_group": "C2/c", "cell": {"a": 5.349, "b": 9.029, "c": 5.385, "beta": 111.78}, "sites": [["Li", "4e", 0, 0.2403, 0.25], ["Li", "4e", 0, 0.9242, 0.25], ["Zr", "4e", 0, 0.5913, 0.25], ["O", "4c", 0.25, 0.25, 0], ["O", "8f", 0.2321, 0.4241, 0.5117]]}}, "values": {"volume_Å3_per_atom": 10.08, "density_g_per_cm3": 4.2, "formation_energy_eV_per_atom": -2.996, "band_gap_eV": 4.45, "least_direct_gap_eV": 4.47, "magnetic_order": "none"}, "notes_on_the_results": {"notes": ["Relaxed Li₂ZrO₃: space group C2/c, 12 atoms in the primitive cell, 10.08 Å³ per atom, 4.20 g/cm³", "Neighbours: Li1 has 6 O (2 at 2.14, 2 at 2.22 and 2 at 2.23 Å) [LiO₆ octahedron, angles 84 to 95°]. Li2 has 6 O (2 at 2.05, 2 at 2.18 and 2 at 2.37 Å) [LiO₆ octahedron, uneven bonds, angles 86 to 97°]. Zr has 6 O (2 at 2.08, 2 at 2.09 and 2 at 2.12 Å) [ZrO₆ octahedron, angles 83 to 93°]. O1 has 2 Zr at 2.08 Å and 4 Li (2 at 2.18 and 2 at 2.23 Å). O2 has 4 Li at 2.05 to 2.37 Å and 2 Zr at 2.09 and 2.12 Å. The shortest Li–Li distance is 2.85 Å, Li–Zr 3.00 Å and Zr–Zr 3.16 Å.", "Formation energy: −2.996 eV per atom, from bcc Li (space group Im-3m), ω-Zr (space group P6/mmm; SCAN puts this form 15 meV per atom lower than hcp Zr) and O₂ molecules.", "Magnetism: no moments survive from a start with parallel spins.", "Band gap (SCAN): 4.45 eV, indirect, from Γ to the zone-boundary point k = (0, 1, 0). The least direct gap is 4.47 eV, at the zone-boundary point k = (0, 1, 0). Here k is in the reciprocal axes of the conventional cell."]}, "run_times": {"this_calculation": ["VASP, SCAN single point, 2 runs (12 atoms): 3.5 min (36 k-points, spin-polarised, light settings) and 3.9 min (180 k-points) on 4 vCPUs (Intel Xeon).", "The learned potential PET-OMat, finite-difference Hessian to precondition DFT's relaxation (12 atoms): 10 s on 4 vCPUs (Intel Xeon).", "VASP, SCAN relaxation (12 atoms, 36 k-points, 5 steps): 3.8 min on 16 vCPUs (AMD EPYC).", "VASP, SCAN single point with band energies (12 atoms, 84 k-points, bands at 160 k-points): 5.1 min on 16 vCPUs (AMD EPYC).", "Together these used 2.9 vCPU-hours."]}}